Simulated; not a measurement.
{"property": "energy of a planar fault", "host": "AlAs", "host_structure": "zinc-blende", "fault": "inclusion of four hexagonally stacked layers on (1 1 1)", "series": ["The inclusion of four hexagonally stacked layers on (1 1 1) in zinc-blende crystals", "Planar faults in zinc-blende AlAs"], "definition": "The energy is the excess over the perfect crystal, for each unit of the fault's area. The energy is the whole inclusion's, with both its faces.", "method": "r²SCAN, with plane waves and PAW, in a periodic cell of 32 atoms with no vacuum, and one fault in its 53 Å. The stacking defines the structure, so none was searched for. The atoms and the cell relaxed along the normal, keeping the threefold symmetry. The plane waves faded out smoothly about a cutoff of 390 eV, with Gaussian smearing of 0.01 eV, and energies are taken to zero width. It was relaxed on 7×7×1 k-points, and its energy is on 12×12×1. The DFT code's search for lower electronic states ran on each final structure, and included magnetic ones. HSE06, PBEsol and LDA repeated it as single points on r²SCAN's structures, at 300, 300 and 300 eV. The structures were scaled by 0.999 for PBEsol and 0.991 for LDA, which brings the pure host to that functional's own volume. HSE06 took the coarser mesh, and its energies add r²SCAN's change from that to the finer one. TASK gave band edges alone. There is no spin–orbit coupling, and no vibration or temperature. Neighbours are listed out to 3.00 Å, or to 1.22 times the nearest one's distance if that is more.", "known_errors": "Against measured intrinsic, I2 and single Shockley faults in 20 semiconductors, the median error was 10% (6 mJ/m²) in r²SCAN, 11% in HSE06, 18% in PBEsol and 29% in LDA. r²SCAN missed by a factor of 1.7 to 4.6 in ZnO, where it was low, and in GaN, InN, BeO, ZnS and ZnSe, where it was high. Other stackings' energies weren't checked. Cells half as long again moved 14 faults' energies by 1.2 mJ/m² (0.5%) on average, and at most by 9 (2.5%).", "fault_energy_mJ_per_m2": {"r2SCAN": 56.8, "HSE06": 49.5, "PBEsol": 40.4, "LDA": 43.3}, "agreement": "The methods agree on the sign. They span 16.4, or 35% of their mean size.", "band_edges": {"about": "These are one-electron levels of the repeated cell, with no exciton. Each shift is from the perfect crystal's edge, aligned by the atoms' potentials midway between faults, and a narrowing over the gap means that the bands overlap. r²SCAN looked for the edges at the crystal's valleys and along lines of the plane's zone, and the other functionals took its best k-points, which are in the cell's first two reciprocal vectors. A share is a level's within 7 Å of a fault's middle, where 28% of the atoms lie. A level that the fault binds weakly or repels depends on the faults' spacing, and on the field that their steps of potential leave between them. A shift away from the gap comes from the repetition, and a lone fault has none. Against 12 measured falls of an exciton's energy at stacking faults, HSE06's narrowing had a median error of 23% (0.03 eV). It was within 15% for six of seven faults in 4H-SiC and 78% too large for the (4,1) fault, and 31 to 52% too small in GaN, ZnO and GaAs. Other boundaries' levels weren't checked. Cells half as long again moved five narrowings by 0.02 eV (14%) on average, and more than doubled 3C-SiC's, which is polar.", "HSE06": {"perfect_gap_eV": 2.088, "narrowing_eV": 0.019, "last_filled_level": {"shift_eV": 0.058, "share_near_a_fault": 0.76, "k_in_the_plane": [0.0, 0.0]}, "first_empty_level": {"shift_eV": 0.039, "share_near_a_fault": 0.05, "k_in_the_plane": [0.5, 0.0]}}, "r2SCAN": {"perfect_gap_eV": 1.812, "narrowing_eV": 0.012, "last_filled_level": {"shift_eV": 0.05, "share_near_a_fault": 0.74, "k_in_the_plane": [0.0, 0.0]}, "first_empty_level": {"shift_eV": 0.038, "share_near_a_fault": 0.05, "k_in_the_plane": [0.5, 0.0]}}, "TASK": {"perfect_gap_eV": 2.463, "narrowing_eV": 0.011, "last_filled_level": {"shift_eV": 0.051, "share_near_a_fault": 0.7, "k_in_the_plane": [0.0, 0.0]}, "first_empty_level": {"shift_eV": 0.04, "share_near_a_fault": 0.04, "k_in_the_plane": [0.5, 0.0]}}, "agreement_on_the_narrowing": "The methods agree on the sign. They span 0.008, or 57% of their mean size."}, "rise_in_an_electron's_potential_energy_across_the_fault_towards_the_cation_face_eV": {"r2SCAN": 0.098, "HSE06": 0.104, "PBEsol": 0.097, "LDA": 0.092}, "at_the_fault_r2SCAN": {"energy_for_each_cell_of_the_plane_meV": 49.5, "area_of_that_cell_ang2": 13.96, "on_the_coarser_mesh_mJ_per_m2": 57.0, "expansion_along_the_normal_ang": 0.048, "before_relaxing_mJ_per_m2": 58.4, "layers_by_cubic_or_hexagonal_stacking": "cccccchhhhcccccc", "nearest_inequivalent_atoms": [{"element": "As", "height_ang": -3.7, "stacking": "hexagonal", "neighbours_ang": "3 Al at 2.461, 1 Al at 2.467", "bader_charge_e": -2.11}, {"element": "Al", "height_ang": -2.88, "stacking": "hexagonal", "neighbours_ang": "3 As at 2.461, 1 As at 2.466", "bader_charge_e": 2.11}, {"element": "As", "height_ang": -0.41, "stacking": "hexagonal", "neighbours_ang": "3 Al at 2.461, 1 Al at 2.466", "bader_charge_e": -2.11}, {"element": "Al", "height_ang": 0.41, "stacking": "hexagonal", "neighbours_ang": "3 As at 2.461, 1 As at 2.466", "bader_charge_e": 2.11}, {"element": "As", "height_ang": 2.88, "stacking": "hexagonal", "neighbours_ang": "3 Al at 2.461, 1 Al at 2.466", "bader_charge_e": -2.11}, {"element": "Al", "height_ang": 3.7, "stacking": "hexagonal", "neighbours_ang": "3 As at 2.461, 1 As at 2.467", "bader_charge_e": 2.11}]}, "perfect_crystal_r2SCAN": {"space_group": "F-43m (216)", "unstrained_cell_to_which_the_indices_refer": {"a_ang": 5.679, "b_ang": 5.679, "c_ang": 5.679, "alpha": 90.0, "beta": 90.0, "gamma": 90.0}, "bulk_modulus_at_fixed_shape_and_sites_GPa": 76, "unstrained_gap_eV": 1.81, "atoms": [{"element": "As", "neighbours_ang": "4 Al at 2.459", "bader_charge_e": -2.11}, {"element": "Al", "neighbours_ang": "4 As at 2.459", "bader_charge_e": 2.11}]}, "structure_r2SCAN": {"space_group": "P3m1 (156)", "cell_ang": [[4.016, 0.0, 0.0], [2.008, 3.478, 0.0], [0.0, 0.0, 52.507]], "atoms_ang": ["Al 0.000 0.000 -0.025", "As 0.000 0.000 2.434", "Al 4.016 2.318 3.253", "As 4.016 2.318 5.713", "Al 2.008 1.159 6.532", "As 2.008 1.159 8.991", "Al 0.000 0.000 9.810", "As 0.000 0.000 12.270", "Al 4.016 2.318 13.089", "As 4.016 2.318 15.548", "Al 2.008 1.159 16.367", "As 2.008 1.159 18.826", "Al 0.000 0.000 19.652", "As 0.000 0.000 22.118", "Al 2.008 1.159 22.943", "As 2.008 1.159 25.409", "Al 0.000 0.000 26.235", "As 0.000 0.000 28.701", "Al 2.008 1.159 29.526", "As 2.008 1.159 31.993", "Al 0.000 0.000 32.811", "As 0.000 0.000 35.270", "Al 4.016 2.318 36.089", "As 4.016 2.318 38.549", "Al 2.008 1.159 39.368", "As 2.008 1.159 41.827", "Al 0.000 0.000 42.646", "As 0.000 0.000 45.106", "Al 4.016 2.318 45.925", "As 4.016 2.318 48.384", "Al 2.008 1.159 49.203", "As 2.008 1.159 51.663"]}, "run_times": ["r²SCAN relaxation of the perfect crystal, in the DFT code (2 atoms): 7 s on 8 vCPUs (AMD EPYC).", "r²SCAN relaxation of a fault, with single points of it and of the perfect crystal, in the DFT code (32 atoms): 133 s on 16 vCPUs (AMD EPYC).", "HSE06 single points on r²SCAN's structures, in the DFT code (32 atoms): 456 s on 16 vCPUs (Intel Xeon 6975P-C).", "PBEsol search for the perfect crystal's volume, in the DFT code (2 atoms): 4 s on 8 vCPUs (AMD EPYC).", "PBEsol single points on r²SCAN's structures, in the DFT code (32 atoms): 54 s on 16 vCPUs (AMD EPYC).", "LDA search for the perfect crystal's volume, in the DFT code (2 atoms): 10 s on 8 vCPUs (Intel Xeon).", "LDA single points on r²SCAN's structures, in the DFT code (32 atoms): 135 s on 16 vCPUs (Intel Xeon).", "TASK single points on r²SCAN's structures, in the DFT code (32 atoms): 240 s on 16 vCPUs (AMD EPYC 9755)."]}